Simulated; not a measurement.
{"series": "Ions by the loss of NMe2 from HfCl(NMe2)ₙ, in the gas", "what_changes": "the number of NMe2 ligands, n", "about": "These values are gathered from the members' own records, and the series may have further members that aren't given here. A pair of members is compared in the methods that have both. The methods disagree on it if two put it in opposite orders, each by more than any stated margin, and it's otherwise too close to tell if one is within that margin. Signs are counted likewise. A percentage is null where the mean size is within the margin. Agreement between methods doesn't show that they're right.", "quantities": [{"quantity": "the threshold at 0 K of dissociative attachment, with the electron on what is lost, in eV", "methods_and_checks": ["A threshold is the least energy that an electron has to bring for the parts at rest, with no barrier or resonance calculated, and a negative one means that the step gives out energy. Single points in PySCF, in a triple-zeta basis with diffuse functions (quadruple zeta for CCSD(T)), on ωB97X-D3(BJ) structures, with a shared spin–orbit shift and, unless the value is vertical, zero-point energy. A member may never have been made. Each ion has the lowest form that any start reached. Other isomers weren't searched for, and may lie lower. Thresholds of attachment aren't checked against measurements."], "members": [{"member": "e⁻ + HfCl(NMe2) → HfCl + NMe2⁻", "note": "In the reference determinant of B2GP-PLYP-D3(BJ), HfCl is a mixture of spins (⟨S²⟩ is 0.90, against 0.75 for a pure doublet), which makes B2GP-PLYP-D3(BJ) less sure.", "ωB97M-V": 3.57, "PBE0-D3(BJ)": 3.6, "r²SCAN-D4": 3.67, "B2GP-PLYP-D3(BJ)": 3.78, "CCSD(T)": 3.67}, {"member": "e⁻ + HfCl(NMe2)2 → HfCl(NMe2) + NMe2⁻", "ωB97M-V": 3.32, "PBE0-D3(BJ)": 3.56, "r²SCAN-D4": 3.55, "B2GP-PLYP-D3(BJ)": 3.47}, {"member": "e⁻ + HfCl(NMe2)3 → HfCl(NMe2)2 + NMe2⁻", "ωB97M-V": 3.76, "PBE0-D3(BJ)": 3.64, "r²SCAN-D4": 3.56, "B2GP-PLYP-D3(BJ)": 3.83}], "agreement": {"margin": 0.05, "all methods": {"on_each_member's_sign": {"agree": 3, "disagree": 0}, "on_each_pair's_order": {"agree": 0, "disagree": 1, "too_close_to_tell": 2}}, "PBE0-D3(BJ) against ωB97M-V": {"on_each_member's_sign": {"agree": 3, "disagree": 0}, "on_each_pair's_order": {"agree": 1, "disagree": 0, "too_close_to_tell": 2}, "mean_difference": 0.05, "mean_absolute_difference_as_percent_of_the_mean_size": 3.7, "mean_absolute_difference_in_changes_between_members_as_percent_of_their_mean_size": 81.8}, "r²SCAN-D4 against ωB97M-V": {"on_each_member's_sign": {"agree": 3, "disagree": 0}, "on_each_pair's_order": {"agree": 1, "disagree": 1, "too_close_to_tell": 1}, "mean_difference": 0.0433, "mean_absolute_difference_as_percent_of_the_mean_size": 5.0, "mean_absolute_difference_in_changes_between_members_as_percent_of_their_mean_size": 97.7}, "B2GP-PLYP-D3(BJ) against ωB97M-V": {"on_each_member's_sign": {"agree": 3, "disagree": 0}, "on_each_pair's_order": {"agree": 2, "disagree": 0, "too_close_to_tell": 1}, "mean_difference": 0.143, "mean_absolute_difference_as_percent_of_the_mean_size": 4.0, "mean_absolute_difference_in_changes_between_members_as_percent_of_their_mean_size": 31.8}}}, {"quantity": "the threshold at 0 K of dissociative ionisation, in eV", "methods_and_checks": ["A threshold is the least energy that an electron has to bring for the parts at rest, with no barrier or resonance calculated, and a negative one means that the step gives out energy. Single points in PySCF, in a triple-zeta basis with diffuse functions (quadruple zeta for CCSD(T)), on ωB97X-D3(BJ) structures, with a shared spin–orbit shift and, unless the value is vertical, zero-point energy. A member may never have been made. Each ion has the lowest form that any start reached. Other isomers weren't searched for, and may lie lower. The check that follows covers only the members that are marked as within it. On 16 measured thresholds of dissociative ionisation (of halomethanes, three hydrides and three carbonyls), ωB97M-V is off by a mean of 0.25 eV (2.1%), which passes the limit of 3% that was set beforehand, as do its trends."], "members": [{"member": "e⁻ + HfCl(NMe2) → HfCl⁺ + NMe2 + 2 e⁻", "note": "In ωB97M-V, HfCl⁺ is a mixture of spins (⟨S²⟩ is 0.39, against 0.00 for a pure singlet), and no energy is corrected for that.", "ωB97M-V": 11.02, "PBE0-D3(BJ)": 10.92, "r²SCAN-D4": 10.9, "B2GP-PLYP-D3(BJ)": 11.22, "CCSD(T)": 11.26}, {"member": "e⁻ + HfCl(NMe2)2 → HfCl(NMe2)⁺ + NMe2 + 2 e⁻", "ωB97M-V": 10.43, "PBE0-D3(BJ)": 10.3, "r²SCAN-D4": 10.29, "B2GP-PLYP-D3(BJ)": 10.42}, {"member": "e⁻ + HfCl(NMe2)3 → HfCl(NMe2)2⁺ + NMe2 + 2 e⁻", "ωB97M-V": 10.19, "PBE0-D3(BJ)": 10.01, "r²SCAN-D4": 9.95, "B2GP-PLYP-D3(BJ)": 10.21}], "agreement": {"margin": 0.05, "all methods": {"on_each_member's_sign": {"agree": 3, "disagree": 0}, "on_each_pair's_order": {"agree": 3, "disagree": 0}}, "PBE0-D3(BJ) against ωB97M-V": {"on_each_member's_sign": {"agree": 3, "disagree": 0}, "on_each_pair's_order": {"agree": 3, "disagree": 0}, "mean_difference": -0.137, "mean_absolute_difference_as_percent_of_the_mean_size": 1.3, "mean_absolute_difference_in_changes_between_members_as_percent_of_their_mean_size": 9.6}, "r²SCAN-D4 against ωB97M-V": {"on_each_member's_sign": {"agree": 3, "disagree": 0}, "on_each_pair's_order": {"agree": 3, "disagree": 0}, "mean_difference": -0.167, "mean_absolute_difference_as_percent_of_the_mean_size": 1.6, "mean_absolute_difference_in_changes_between_members_as_percent_of_their_mean_size": 14.5}, "B2GP-PLYP-D3(BJ) against ωB97M-V": {"on_each_member's_sign": {"agree": 3, "disagree": 0}, "on_each_pair's_order": {"agree": 3, "disagree": 0}, "mean_difference": 0.07, "mean_absolute_difference_as_percent_of_the_mean_size": 0.7, "mean_absolute_difference_in_changes_between_members_as_percent_of_their_mean_size": 25.3}}}, {"quantity": "the threshold at 0 K of dissociative attachment, with the electron on what remains, in eV", "methods_and_checks": ["A threshold is the least energy that an electron has to bring for the parts at rest, with no barrier or resonance calculated, and a negative one means that the step gives out energy. Single points in PySCF, in a triple-zeta basis with diffuse functions (quadruple zeta for CCSD(T)), on ωB97X-D3(BJ) structures, with a shared spin–orbit shift and, unless the value is vertical, zero-point energy. A member may never have been made. Each ion has the lowest form that any start reached. Other isomers weren't searched for, and may lie lower. Thresholds of attachment aren't checked against measurements."], "members": [{"member": "e⁻ + HfCl(NMe2) → HfCl⁻ + NMe2", "ωB97M-V": 3.71, "PBE0-D3(BJ)": 3.49, "r²SCAN-D4": 3.47, "B2GP-PLYP-D3(BJ)": 3.88, "CCSD(T)": 3.8}, {"member": "e⁻ + HfCl(NMe2)2 → HfCl(NMe2)⁻ + NMe2", "ωB97M-V": 3.24, "PBE0-D3(BJ)": 3.3, "r²SCAN-D4": 3.36, "B2GP-PLYP-D3(BJ)": 3.38}, {"member": "e⁻ + HfCl(NMe2)3 → HfCl(NMe2)2⁻ + NMe2", "ωB97M-V": 3.76, "PBE0-D3(BJ)": 3.69, "r²SCAN-D4": 3.65, "B2GP-PLYP-D3(BJ)": 3.82}], "agreement": {"margin": 0.05, "all methods": {"on_each_member's_sign": {"agree": 3, "disagree": 0}, "on_each_pair's_order": {"agree": 2, "disagree": 1}}, "PBE0-D3(BJ) against ωB97M-V": {"on_each_member's_sign": {"agree": 3, "disagree": 0}, "on_each_pair's_order": {"agree": 2, "disagree": 0, "too_close_to_tell": 1}, "mean_difference": -0.0767, "mean_absolute_difference_as_percent_of_the_mean_size": 3.3, "mean_absolute_difference_in_changes_between_members_as_percent_of_their_mean_size": 53.8}, "r²SCAN-D4 against ωB97M-V": {"on_each_member's_sign": {"agree": 3, "disagree": 0}, "on_each_pair's_order": {"agree": 2, "disagree": 0, "too_close_to_tell": 1}, "mean_difference": -0.0767, "mean_absolute_difference_as_percent_of_the_mean_size": 4.4, "mean_absolute_difference_in_changes_between_members_as_percent_of_their_mean_size": 69.2}, "B2GP-PLYP-D3(BJ) against ωB97M-V": {"on_each_member's_sign": {"agree": 3, "disagree": 0}, "on_each_pair's_order": {"agree": 2, "disagree": 0, "too_close_to_tell": 1}, "mean_difference": 0.123, "mean_absolute_difference_as_percent_of_the_mean_size": 3.5, "mean_absolute_difference_in_changes_between_members_as_percent_of_their_mean_size": 21.2}}}]}